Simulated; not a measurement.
{"series": "AlH3(N(CH3)3)* → AlH2(N(CH3)3)* + H* on γ-TiAl(110)", "what_changes": "the layer that covers the face", "about": "These values are gathered from the members' own records, and the series may have further members that aren't given here. A pair of members is compared in the methods that have both. The methods disagree on it if two put it in opposite orders, each by more than any stated margin, and it's otherwise too close to tell if one is within that margin. Signs are counted likewise. A percentage is null where the mean size is within the margin. Agreement between methods doesn't show that they're right.", "quantities": [{"quantity": "the top above the free molecule, in eV", "methods_and_checks": ["Plane-wave PAW DFT. rev-vdW-DF2 made the structures and vibrations, from starts that learned potentials proposed, and r²SCAN+rVV10, optB88-vdW and RPBE are single points on those structures. optB88-vdW is close kin to rev-vdW-DF2, so their agreement shows little. RPBE has no dispersion, so it binds large fragments too weakly, to the slab and to each other. A star marks what is adsorbed. Energies are electronic, with no zero-point energy unless they say so. PET-MAD ran with D3 dispersion. A covered cell keeps its whole layer, and no barrier to getting through that is counted. Against 15 barriers of small molecules on Ru, Rh, Ir and NiAl, derived from measurements (three are those of functionals that match molecular beams, one of them RPBE), the mean absolute error was 0.41 eV (46% of the mean size) in rev-vdW-DF2, 0.50 (55%) in r²SCAN+rVV10, 0.35 (39%) in optB88-vdW and 0.16 (18%) in RPBE. On average rev-vdW-DF2 put the 7 from the gas 0.56 eV (77%) too low, the 5 splittings on the surface 0.29 eV (31%) too low and the 3 recombinations 0.28 eV (22%) too high. In rev-vdW-DF2, 29 differences between them of over 0.2 eV (0.87 on average) were 58% off, and 86% had the right sign. So rev-vdW-DF2 missed our pass mark (0.2 eV and 25%, with differences under 50% off and 85% right in sign). RPBE met it. Trends between faces are barely tested. No measured case had a halogen, a precursor or a large ligand, or was on Mo or a silicide. That check is of clean faces. Among spectators only two values were checked, water's binding among O on Ru and CO's barrier to burning among O on Rh (with 0.44 of a layer, against the measured 0.5), and the mean absolute error was 0.18 eV (20% of the mean size) in rev-vdW-DF2, 0.33 (37%) in r²SCAN+rVV10, 0.18 (21%) in optB88-vdW and 0.27 (30%) in RPBE. These are too few for a pass."], "members": [{"member": "none", "rev-vdW-DF2": -1.68, "r²SCAN+rVV10": -1.94, "optB88-vdW": -1.55, "RPBE": -0.74}, {"member": "CH3CH(CH3)O*, 5 in the cell, or 3.7 a nm²", "note": "On the lowest proposed path DFT found no saddle, and its start relaxed straight to the products. Its own record lists doubts. ", "r²SCAN+rVV10": -1.12, "optB88-vdW": -0.89, "RPBE": 0.81}, {"member": "N(CH3)2*, 5 in the cell, or 3.7 a nm²", "note": "Its own record lists doubts. ", "rev-vdW-DF2": -1.27, "r²SCAN+rVV10": -1.55, "optB88-vdW": -1.27, "RPBE": 0.3}, {"member": "I*, 9 in the cell, or 6.6 a nm²", "note": "In DFT a rough band between a minimum of the reactants and one of the products showed no saddle above both, so the top is the highest minimum on it. Its own record lists doubts. ", "rev-vdW-DF2": -0.96, "r²SCAN+rVV10": -1.28, "optB88-vdW": -0.82, "RPBE": 0.46}, {"member": "Br*, 10 in the cell, or 7.3 a nm²", "note": "Its own record lists doubts. ", "rev-vdW-DF2": -1.76, "r²SCAN+rVV10": -1.94, "optB88-vdW": -1.7, "RPBE": -0.48}, {"member": "CH3*, 12 in the cell, or 8.8 a nm²", "note": "Its own record lists doubts.", "rev-vdW-DF2": -0.68, "r²SCAN+rVV10": -0.91, "optB88-vdW": -0.69, "RPBE": 0.84}, {"member": "Cl*, 12 in the cell, or 8.8 a nm²", "note": "On the lowest proposed path DFT found no saddle, and its start relaxed straight to the products. Its own record lists doubts. ", "rev-vdW-DF2": -1.74, "r²SCAN+rVV10": -1.98, "optB88-vdW": -1.7, "RPBE": -0.33}, {"member": "Al*, 24 in the cell, or 17.5 a nm²", "rev-vdW-DF2": -0.97, "r²SCAN+rVV10": -1.18, "optB88-vdW": -0.91, "RPBE": -0.2}, {"member": "Ti*, 26 in the cell, or 19.0 a nm²", "note": "Its own record lists doubts. ", "r²SCAN+rVV10": -5.52, "optB88-vdW": -4.89, "RPBE": -3.95}]}]}